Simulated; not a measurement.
{"formula": "C22H24CuN6O10", "space_group": "P-1", "property": "magnetic ground state among collinear orders", "method": {"name": "r²SCAN+rVV10", "program": "dft", "known_error": "On insulators without a U in our tests, it told rightly whether a magnet has a net moment or is an antiferromagnet in 124 of 135, missed measured ordered moments by 0.4 μB on average, and gave an order to 9 of 22 that really have none. Its competing phases and elements may have used one too. Put on one zero, their energies agreed within 0.13 meV per atom in nine of ten, but about one magnetic run in fifty ended in another state."}, "notes": ["The moments are spins alone, and a site's is that within a sphere whose radius is about 0.4 of its atom's shortest bond.", "A label such as N2 counts that element's sites, in the structure's order.", "r²SCAN binds monovalent Cu in oxides too weakly against divalent Cu and the metal, by about 0.1 eV for each Cu atom in our test against measurement. So it makes Cu₂O unstable against CuO and Cu, though the real one is stable.", "Without a U, the gap in r²SCAN+rVV10 of a compound with moments on an open d shell can be several times too narrow."], "caution": "Some of these results are doubtful; see the notes after them.", "structure": {"cell": {"a": 6.942, "b": 8.11, "c": 10.797, "alpha": 90.95, "beta": 94.06, "gamma": 103.02}, "sites": [["N", "2i", 0.0167, 0.3498, 0.2904], ["N", "2i", 0.1834, 0.8667, 0.0694], ["N", "2i", 0.206, 0.5667, 0.3874], ["H", "2i", 0.0364, 0.7723, 0.7483], ["H", "2i", 0.027, 0.634, 1.0034], ["H", "2i", 0.0779, 0.8285, 0.4803], ["H", "2i", 0.0395, 0.8702, 0.3214], ["H", "2i", 0.162, 0.2295, 0.5962], ["H", "2i", 0.2454, 0.5554, 0.7389], ["H", "2i", 0.3133, 0.3417, 0.3571], ["H", "2i", 0.3007, 0.4874, 0.0739], ["H", "2i", 0.3289, 0.6467, 0.4362], ["H", "2i", 0.4302, 0.1318, 0.5438], ["H", "2i", 0.3918, 0.3375, 0.8178], ["H", "2i", 0.4526, 0.8416, 0.5741], ["Cu", "1a", 0, 0, 0], ["C", "2i", -0.0055, 0.7785, 0.393], ["C", "2i", 0.0275, 0.6097, 0.3591], ["C", "2i", 0.0927, 0.5291, 0.7021], ["C", "2i", 0.1651, 0.7009, 0.0517], ["C", "2i", 0.1968, 0.4097, 0.345], ["C", "2i", 0.3164, 0.6224, 0.0902], ["C", "2i", 0.3126, 0.0033, 0.7552], ["C", "2i", 0.3493, 0.9631, 0.1269], ["C", "2i", 0.3553, 0.1505, 0.1293], ["C", "2i", 0.4873, 0.7202, 0.1515], ["C", "2i", 0.5048, 0.8933, 0.1728], ["O", "2i", 0.158, 0.9594, 0.811], ["O", "2i", 0.2061, 0.1911, 0.0707], ["O", "2i", 0.3245, 0.9767, 0.6412], ["O", "2i", 0.4879, 0.2194, 0.4865], ["O", "2i", 0.4981, 0.2508, 0.183]], "relaxed_in": "r²SCAN+rVV10", "starting_structure": "a measured one from the Crystallography Open Database"}, "values": {"magnetic_order": "ferromagnetic", "kind_of_order_is_decided_in_this_method": false, "net_moment_μB_per_formula_unit": 1.0, "magnetisation_T": 0.02, "site_moments_μB": {"N2": 0.05, "Cu": 0.67, "O2": 0.06}, "list_of_orders": [{"order": "spins opposed in none of the Cu–Cu pairs at 6.94 Å, all at 8.11 Å and none at 10.80 Å", "energy_meV_per_magnetic_atom": -0.1}, {"order": "spins opposed in none of the Cu–Cu pairs at 6.94 Å, all at 8.11 Å and all at 10.80 Å", "energy_meV_per_magnetic_atom": -0.1}, {"order": "spins opposed in all of the Cu–Cu pairs at 6.94 Å, all at 8.11 Å and all at 10.80 Å", "energy_meV_per_magnetic_atom": -0.1}, {"order": "spins opposed in all of the Cu–Cu pairs at 6.94 Å, all at 8.11 Å and none at 10.80 Å", "energy_meV_per_magnetic_atom": -0.1}, {"order": "parallel spins", "energy_meV_per_magnetic_atom": 0}]}, "ground_state": {"method": "r²SCAN+rVV10", "program": "dft", "energy_above_hull_meV_per_atom": 180}, "notes_on_the_results": {"notes": ["By their coarse meshes of k-points, the list's energies can be several meV off.", "The lowest orders that were compared lie within 1 meV per magnetic atom of each other, so in this method the crystal would order only below about 10 K, if at all, unless other pairs of spins couple more strongly.", "The magnetic order is undecided, since the lowest states are too close to rank with confidence. One of them has opposed spins and no net moment, and the values are for another.", "No state is clearly lower than this one, of those found from 13 collinear starts. The list's distances and energies, per Cu, are from rougher runs with fewer k-points, on the structure relaxed from parallel spins. With the full k-points, and relaxed only where that promised a gain, the best other state lies 0.1 meV per Cu lower. That is so slight that parallel spins are shown by convention. The list leaves out further states, from 0.0 up."]}}